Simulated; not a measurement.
{"title": "Mg dissolved in TiB₂", "series": ["Guests in TiB₂, between the sites", "Guests in TiB₂, on the Ti site", "Mg in conducting borides, oxides and phosphides, between the sites", "Mg in conducting borides, oxides and phosphides, on a metal's site"], "method": "Plane-wave PAW DFT in our DFT code, in a neutral periodic cell of the ideal crystal, of fixed size, at 0 K, with no zero-point energy or spin–orbit coupling. The learned potential PET-OMat-S 1.0 proposed starting structures, and gives none of the values. r²SCAN relaxed them with quicker settings: a 2×2×2 k-mesh, a smearing of 0.2 eV, coarser grids, larger cores for a host's late metals, and plane waves that fade out around 390 eV. r²SCAN's energies are single points at those structures, on a 6×6×5 mesh (interpolated from a coarser one) with that cutoff at 390 eV and a search for lower electronic and magnetic states, and are extrapolated from a smearing of 0.1 eV to none. PBEsol, RPBE and optB86b-vdW gave single points on the coarse mesh, with spin only where r²SCAN has moments and with those structures stretched to each one's own lattice, and take r²SCAN's correction for the mesh.", "definitions": "A solution energy is that of putting one guest atom in the crystal, and is positive where that costs energy. The guest comes from hexagonal close-packed Mg. A removed host atom goes to a reservoir at either of two limits. Each is where the host meets that pure element (hexagonal close-packed Ti; α-rhombohedral B) or, if that comes first, where the other element's vacancies cost nothing. Each method has its own limits, which are named as in r²SCAN. These are outer bounds, which ignore antisites, the host's other compounds and any that the guest would form. A relaxation volume is by how much the defect would swell the crystal at a fixed shape (which the bulk modulus also assumes), from the cell's pressure. The strain energy is roughly what that swelling would take off the solution energy, and hasn't been taken off. A route's highest saddle includes the making of any vacancy, and so is its activation energy in equilibrium, along its easiest direction. Routes and sites that aren't listed aren't compared, and may be lower.", "known_errors": "These solution energies haven't been checked against measurements. Interstitials' barriers in compounds haven't been checked against measurements. In compounds, activation energies were on average 51% off the measured ones, and 9 of 10 were too high. That misses our mark for the values. In tests, a final mesh 1.6 times as dense moved 9 solution energies by 0.03 eV on average (0.9% of their size, and 0.06 eV at most). Cells of twice the size moved 15 solution energies by 0.05 eV on average (1.4% of their size, and 0.19 eV at most). VASP in our DFT code's place moved 9 solution energies by 0.01 eV on average (0.3% of their size, and 0.03 eV at most).", "doubts": ["Some of these results are doubtful; see the notes after them."], "host": {"name": "TiB₂", "structure": "AlB₂ type", "space_group": "P6/mmm (191)", "r²SCAN lattice constants, Å": [3.025, 3.025, 3.222], "r²SCAN bulk modulus, GPa": 263, "supercell": "192 sites, at least 12.1 Å from their images", "formation energy, eV per atom": {"r²SCAN": -1.12, "PBEsol": -1.13, "RPBE": -1.04, "optB86b-vdW": -1.1}, "r²SCAN mean Bader charges, e": {"Ti": 1.54, "B": -0.77}, "r²SCAN chemical potentials, in eV from the pure elements'": {"Ti-rich": {"Ti": 0.0, "B": -1.68}, "B-rich": {"Ti": -3.36, "B": 0.0}}}, "sites": {"on the Ti site": {"solution energy, eV": {"against pure Ti": {"r²SCAN": 3.1, "PBEsol": 3.36, "RPBE": 3.08, "optB86b-vdW": 3.14}, "Ti-rich": {"r²SCAN": 3.1, "PBEsol": 3.36, "RPBE": 3.08, "optB86b-vdW": 3.14}, "B-rich": {"r²SCAN": -0.26, "PBEsol": -0.03, "RPBE": -0.03, "optB86b-vdW": -0.15}}, "agreement": "r²SCAN, PBEsol, RPBE and optB86b-vdW put its value against pure Ti from 3.08 to 3.36 eV, a spread of 9% of r²SCAN's value.", "in r²SCAN": {"guest's nearest atoms' distances, Å": {"B": [2.39, 2.39, 2.39, 2.39, 2.39, 2.39, 2.39, 2.39, 2.39, 2.39, 2.39, 2.39], "Ti": [3.02, 3.02, 3.02, 3.02, 3.02, 3.02]}, "guest's Bader charge, e": 1.68, "guest's Bader volume, Å³": 4.4, "guest's moment, μB": 0.0, "relaxation volume, Å³": 1.8, "those distances in the perfect crystal, Å": {"B": [2.38, 2.38, 2.38, 2.38, 2.38, 2.38, 2.38, 2.38, 2.38, 2.38, 2.38, 2.38], "Ti": [3.02, 3.02, 3.02, 3.02, 3.02, 3.02]}, "guest's distance from the site, Å": 0.0, "largest move of a host atom, Å": 0.02, "strain energy of the fixed cell, eV": 0.0, "atoms around the guest (x y z from it, Å)": "B 0.00 -1.75 1.63; B 0.00 -1.75 -1.63; B 1.51 -0.87 1.63; B -1.51 0.87 1.63; B 0.00 1.75 1.63; B -1.51 0.87 -1.63; B -1.51 -0.87 1.63; B -1.51 -0.87 -1.63; B 1.51 0.88 1.63; B 0.00 1.75 -1.63; B 1.52 -0.87 -1.63; B 1.52 0.88 -1.63; Ti -1.51 -2.62 0.00; Ti -3.02 0.00 0.00; Ti 1.51 -2.62 0.00; Ti 1.51 2.62 0.00; Ti 3.02 0.00 0.00; Ti -1.51 2.62 0.00; Ti 0.00 0.00 3.24; Ti 0.00 0.00 -3.24"}}, "added, as an interstitial": {"solution energy, eV": {"r²SCAN": 11.94, "PBEsol": 11.77, "RPBE": 11.5, "optB86b-vdW": 11.54}, "agreement": "r²SCAN, PBEsol, RPBE and optB86b-vdW put it from 11.50 to 11.94 eV, a spread of 4% of r²SCAN's value.", "in r²SCAN": {"form": "The guest is on a site of B, 0.02 Å from its centre. An atom of B (2.1 Å from the guest) lies off the sites, 1.68 Å from an atom of B.", "guest's nearest atoms' distances, Å": {"B": [1.98, 1.99, 1.99, 2.1], "Ti": [2.45, 2.46, 2.49, 2.49]}, "guest's Bader charge, e": 1.49, "guest's Bader volume, Å³": 4.1, "guest's moment, μB": 0.0, "relaxation volume, Å³": 22.1, "atoms around the guest (x y z from it, Å)": "B -1.72 -0.99 -0.09; B -0.04 1.99 0.01; B 1.70 -1.03 0.01; B -1.09 -0.63 -1.69; Ti 1.56 0.90 1.66; Ti 1.57 0.90 -1.66; Ti -1.61 0.92 1.66; Ti -0.01 -1.85 1.66; Ti -1.72 1.18 -1.63; Ti 0.16 -2.08 -1.63; B 3.05 -0.02 0.00; B 1.51 2.65 0.00; B -0.06 -0.03 -3.10; B -3.11 0.02 0.03; B -1.54 -2.70 0.03; B -1.57 2.69 0.05; B 1.55 -2.70 0.05; B -0.02 -0.01 3.18; B 3.01 1.74 0.00", "strain energy of the fixed cell, eV": 0.25}}}, "compared": {"Ti-rich": {"lowest of these sites": {"r²SCAN": "Ti site", "PBEsol": "Ti site", "RPBE": "Ti site", "optB86b-vdW": "Ti site"}, "each route's highest saddle over the guest on its lowest site, eV": {"as an interstitial": {"r²SCAN": 9.46, "PBEsol": 9.03, "RPBE": 9.14, "optB86b-vdW": 8.98}, "by Ti vacancies": {"r²SCAN": 11.11, "PBEsol": 11.59, "RPBE": 10.52, "optB86b-vdW": 11.06}}, "lowest of these routes": {"r²SCAN": "as an interstitial", "PBEsol": "as an interstitial", "RPBE": "as an interstitial", "optB86b-vdW": "as an interstitial"}}, "B-rich": {"lowest of these sites": {"r²SCAN": "Ti site", "PBEsol": "Ti site", "RPBE": "Ti site", "optB86b-vdW": "Ti site"}, "each route's highest saddle over the guest on its lowest site, eV": {"as an interstitial": {"r²SCAN": 12.82, "PBEsol": 12.42, "RPBE": 12.25, "optB86b-vdW": 12.27}, "by Ti vacancies": {"r²SCAN": 7.75, "PBEsol": 8.2, "RPBE": 7.42, "optB86b-vdW": 7.77}}, "lowest of these routes": {"r²SCAN": "by Ti vacancies", "PBEsol": "by Ti vacancies", "RPBE": "by Ti vacancies", "optB86b-vdW": "by Ti vacancies"}}}, "notes_on_the_results": {"doubts": ["In r²SCAN the guest and a vacancy on the Ti sites still repel by 0.29 eV when 5.24 Å apart. If that comes from the cell's size, that site's solution, binding and activation energies are off by up to as much.", "The route as an interstitial has doubts, which its own record lists.", "The route by Ti vacancies has doubts, which its own record lists."]}, "run_times": ["r²SCAN relaxation of the perfect supercell, in our DFT code (192 atoms): 76 s on 16 vCPUs (AMD EPYC).", "r²SCAN single points at the full cutoff, on the fine mesh with a search for lower electronic states, and on the coarse mesh, in our DFT code (192 atoms): 831 s on 16 vCPUs (Intel Xeon).", "single points in PBEsol, RPBE, optB86b-vdW, in our DFT code (192 atoms): 170 s on 8 vCPUs (AMD EPYC).", "relaxations of a reference crystal or molecule in each functional, in our DFT code, 8 runs (2 to 36 atoms): 6 to 49 s each on 8 vCPUs (AMD EPYC).", "a search for single sites' forms with the learned potential PET-OMat-S 1.0, which only proposes structures (192 atoms): 179 s on 4 vCPUs (AMD EPYC).", "r²SCAN relaxations of one site, in our DFT code (192 atoms): 108 s on 8 vCPUs (Intel Xeon 6975P-C).", "r²SCAN single points at the full cutoff, on the fine mesh with a search for lower electronic states, and on the coarse mesh, in our DFT code, 5 runs (192 to 193 atoms): 30 to 45 s each on one H100.", "single points in PBEsol, RPBE, optB86b-vdW, in our DFT code, 2 runs (192 to 193 atoms): 11 to 23 s each on one H100.", "a search for forms and paths with the learned potential PET-OMat-S 1.0, which only proposes structures (193 atoms): 962 s on 8 vCPUs (AMD EPYC).", "a stretch of the search for the lowest path, which is many r²SCAN relaxations and elastic bands, in our DFT code (193 atoms): 256 s on one H100."]}